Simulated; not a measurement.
{"formula": "RbLiInBr3", "space_group": "P2_1/m", "property": "refractive index and optical absorption", "method": {"name": "r²SCAN+rVV10 by independent particles, moved to HSE06's gap, without excitons, local fields, phonons or spin–orbit coupling", "program": "dft", "known_error": "In our tests on 54 crystals with direct gaps over 1.2 eV, it missed the refractive index measured below the gap by 3% on average, while Abbe numbers were about a quarter too high, and absorption near the edge was often only half the measured."}, "notes": ["The onsets share the error of HSE06's gap. In our tests on 31 oxides and halides of Zn, Cd, Ga, In, Ge, Sn or Sb, HSE06's gap was nearly always narrower than the measured one, by 0.55 eV on average.", "Coordinates of k are in the reciprocal axes of the conventional cell.", "The remaining notes are on the crystal's structure and ground state.", "The gap of a halide in r²SCAN+rVV10 is typically 25 to 35% too narrow, by our tests."], "structure": {"cell": {"a": 9.851, "b": 4.353, "c": 9.905, "beta": 93.48}, "sites": [["Rb", "2e", 0.1865, 0.25, 0.1398], ["Li", "2e", 0.5886, 0.25, 0.099], ["In", "2e", 0.1896, 0.25, 0.6138], ["Br", "2e", 0.5298, 0.25, 0.842], ["Br", "2e", 0.8393, 0.25, 0.1315], ["Br", "2e", 0.8918, 0.25, 0.6177]], "relaxed_in": "r²SCAN+rVV10", "starting_structure": "a calculated one from the Alexandria database"}, "values": {"refractive_index_at_long_wavelengths": 1.82, "electronic_permittivity": 3.31, "refractive_index_at_589_nm": 1.88, "refractive_index_at_589_nm_by_polarisation": {"at 21° from a": 1.85, "along b": 1.89, "at 24° from c": 1.9}, "birefringence_at_long_wavelengths": 0.042, "birefringence_at_589_nm": 0.052, "abbe_number": 18, "onset_of_direct_absorption_at_1_per_μm_eV": 4.01, "onset_above_band_gap_eV": 0.27, "onset_of_direct_absorption_at_10_per_μm_eV": 4.19, "direct_absorption_at_589_nm_per_μm": 0, "efficiency_of_an_ideal_solar_cell_0.5_μm_thick_by_direct_absorption_percent": 0.1}, "ground_state": {"method": "r²SCAN+rVV10", "program": "dft", "energy_above_hull_meV_per_atom": 50, "magnetic_order": "none"}, "notes_on_the_results": {"notes": ["Every transition is moved up by 0.47 eV, which makes the least direct gap 3.77 eV, as in HSE06. The band gap in HSE06 is 3.74 eV, and without phonons nothing is absorbed between the two.", "The transition across r²SCAN+rVV10's least direct gap, at the zone-boundary point k = (0.5, 0, −0.5), is forbidden or nearly so: its Kane energy 2|p|²/m is under 0.01 eV. The first transition at that point whose mean Kane energy is 1 eV or more lies 0.43 eV higher.", "Some polarisation reaches 1 per μm at 3.89 eV, and at 4.19 eV all of them do, a spread of 0.30 eV. The first polarisation lies nearly perpendicular to the bc plane and the last at 30° from a, 19° apart.", "Up to 11 eV, the mean ε₂, smoothed by 0.1 eV, has peaks of 2.2 at 4.4 eV, 5.2 at 5.8 eV, 3.4 at 6.9 eV and 3.0 at 8.8 eV."]}, "run_times": {"this_property": ["HSE06 single point with band energies (12 atoms, 12 k-points, bands at 6 k-points): 7 s on 16 vCPUs (AMD EPYC).", "r²SCAN+rVV10 single point with independent-particle optics (12 atoms, 40 k-points, 20-point k-mesh for the optics, 119 bands, k·p interpolation between the k-points): 80 s on 4 vCPUs (Intel Xeon).", "r²SCAN+rVV10 single point with independent-particle optics (12 atoms, 40 k-points, 1 k-point for the optics, 30 empty bands): 44 s on 4 vCPUs (Intel Xeon).", "Together these used 10 vCPU-minutes."]}}